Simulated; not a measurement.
{"formula": "SrN", "space_group": "C2/m", "property": "magnetic ground state among collinear orders", "method": {"name": "r²SCAN", "program": "dft", "known_error": "On insulators without a U in our tests, it told rightly whether a magnet has a net moment or is an antiferromagnet in 124 of 135, missed measured ordered moments by 0.4 μB on average, and gave an order to 9 of 22 that really have none."}, "notes": ["The moments are spins alone, and a site's is that within a sphere whose radius is about 0.4 of its atom's shortest bond.", "A label such as N2 counts that element's sites, in the structure's order."], "caution": "Some of these results are doubtful; see the notes after them.", "values": {"magnetic_order": "antiferromagnetic", "kind_of_order_is_decided_in_this_method": true, "net_moment_μB_per_formula_unit": 0.0, "site_moments_μB": {"N2": [0.25, -0.25]}, "list_of_orders": [{"order": "the ground state's order (spins opposed in all of the N2–N2 pairs at 3.82 Å, all at 5.67 Å and half at 6.58 Å)", "energy_meV_per_magnetic_atom": -61}, {"order": "spins opposed in all of the N2–N2 pairs at 3.82 Å, none at 5.67 Å and half at 6.58 Å", "energy_meV_per_magnetic_atom": -57}, {"order": "spins opposed in none of the N2–N2 pairs at 3.82 Å, all at 5.67 Å and all at 6.58 Å", "energy_meV_per_magnetic_atom": -11.2}, {"order": "spins opposed in none of the N2–N2 pairs at 3.82 Å, all at 5.67 Å and none at 6.58 Å", "energy_meV_per_magnetic_atom": -7.9}, {"order": "parallel spins", "energy_meV_per_magnetic_atom": 0}]}, "structure": {"cell": {"a": 13.495, "b": 3.79, "c": 6.704, "beta": 94.39}, "sites": [["Sr", "4i", 0.144, 0, 0.4114], ["Sr", "4i", 0.3459, 0, 0.1121], ["N", "4i", 0.2545, 0, 0.7515], ["N", "4i", 0.4781, 0, 0.4156]], "relaxed_in": "r²SCAN", "starting_structure": "a measured one from the Crystallography Open Database"}, "ground_state": {"method": "r²SCAN", "program": "dft", "energy_above_hull_meV_per_atom": 0}, "notes_on_the_results": {"notes": ["By their coarse meshes of k-points, the list's energies can be several meV off.", "Spins are parallel out to 1.24 Å, and opposed in all of the N2–N2 pairs at 3.79 Å and in all at 3.99 Å. The spins form alternating (1 1 −1) layers, 3.2 Å apart.", "This is the lowest state found from seven collinear starts. The list's distances and energies, per magnetic atom, are from rougher runs with fewer k-points, on the structure relaxed from parallel spins. With the two compared states relaxed and with the full k-points, this state lies 63 meV per magnetic atom below parallel spins. The list leaves out further states, from −4.2 up. In the list, the states at −11.2, −7.9 and 0 are metals. The atoms that count as magnetic here are half of the N.", "Where a spin is spread over several atoms, as here, the gap in r²SCAN was typically about half of HSE06's in our tests."]}}